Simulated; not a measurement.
{"property": "formation energy and charge levels of a defect in a 2D semiconductor or insulator", "host": "monolayer WS₂ (2H)", "formula": "WS2", "defect": "an adatom of Cl", "symbol": "Cl_ad", "series": ["Adatoms on monolayer WS₂, with what is put in changing", "Monolayers with Cl as an adatom, with the host changing", "Cl_ad in monolayer WS₂, with the biaxial strain changing"], "method": "Plane-wave PAW DFT in our DFT code, on a free-standing monolayer that repeats only in its plane, with no symmetry and no vibrations. r²SCAN+rVV10 made 75 rough relaxations in a cell of 48 sites at one k-point, from different sites, remade bonds, random moves and net spins, and from the lowest neutral shapes among 120 relaxations in the learned potential PET-MAD and in another. r²SCAN+rVV10 relaxed the lowest few at each charge in the main cell of 108 sites at Γ, and HSE06, which has no dispersion here, relaxed the lowest few of those, and each charge's shape at the next. r²SCAN+rVV10 also tried HSE06's lowest. rev-vdW-DF2 relaxed only r²SCAN+rVV10's lowest, or failing that HSE06's. Each of these three functionals has its own lattice, which is held. Forces were brought under 0.025 eV/Å. The charges from −2 to +2 were tried. The screened hybrid is a single point on HSE06's structure. It is r²SCAN with a share of exact exchange that follows the sheet's calculated screening, from 7% at short range to 100% at long range. Spin–orbit coupling is only in the values that name it, which are single points with any moment along the normal. Each listed charge's lowest state in the main cell was tested by our DFT code's search for lower electronic states. A charged cell is corrected to a lone defect by our own form of the dielectric-slab correction (after Komsa and others, Phys. Rev. X 4, 031044), with r²SCAN+rVV10's static polarisabilities and the far atoms' potentials.", "lab_check_and_known_error": "This kind missed its lab check for levels, sites and ionisation energies, and passed it for the type of doping. The levels were measured by tunnelling in Mo and W dichalcogenides on substrates, while these sheets are free, and are themselves uncertain by 0.1 to 0.35 eV. With spin–orbit shifts added, HSE06's one-electron levels missed 21 measured depths by 0.30 eV on average (14% of the gap, against a mark of 10%), mostly by being shallower, and ordered 87% of clearly different pairs rightly. Its charge transition levels missed 12 by 0.29 eV (15%), the screened hybrid's by 0.27 (14%), and both ordered only 55% rightly. HSE06 had the measured type of doping in 24 of 26 cases, and the site, shape or spin in 10 of 14, some of them measured on thicker crystals, and two hosts' ionisation energies missed by 3% on average. Before doubtful measurements were set aside those were 25 of 29, 10 of 15 and, for three hosts, 6%. No formation energy was checked against a measurement. In r²SCAN+rVV10, and mostly in Mo and W dichalcogenides, a cell about twice as large moved formation energies and levels by 0.02 eV on average (under 1% of the mean energy or gap), though a shallow carrier's can move by 0.2. In that functional VASP repeated 49 formation energies to 0.02 eV on average (0.7% of their mean size), and 99 levels to under 0.01 eV (0.3% of the gap). In 59 cases from across this kind, a search with three times the starts found an HSE06 state that was over 0.1 eV lower (4% of a typical gap) at 10 of 195 charges, by up to 0.85 eV, though at none in a Mo or W dichalcogenide.", "definitions": "A defect counts as named while its guests stay near their sites and no other atom leaves its own by most of a bond. Other defects of the same atoms, such as swaps, weren't searched in full. Charge transition levels are thermodynamic, between the lowest shapes and spins found at each charge, and include the weakly screened energy of charging a sheet in vacuum. Of the band gaps, only the screened hybrid's and G₀W₀'s have that energy too, so a level just beyond another method's edge (a negative depth) can be inside a free sheet's gap. The screened hybrid's depths can be a few tenths of an eV too large, as its gap is mostly wider than G₀W₀'s and lacks spin–orbit coupling. A substrate or a dielectric would narrow the gap, and make donors and acceptors shallower. A carrier spreads over the cell if its mean weight on the outer half of the atoms is over 60% of that on all. A charge that is only such a carrier isn't counted, and a method that doesn't hold a charge has no value for its levels. A defect that is positive at mid-gap acts as a donor, and one that is negative as an acceptor, while a neutral one may still be a deep trap. There two charges are given where a level lies within 0.1 eV, and a neutral defect's spread carrier counts as given up. The screening length is 2π times the in-plane polarisability. One-electron levels are Kohn–Sham eigenvalues above that method's valence band, aligned by the far atoms with no charge correction. They're among the ten bands on either side of the last filled one, less those that spread over the cell. Without spin or spin–orbit coupling each holds two electrons. HSE06's solid reservoirs have r²SCAN+rVV10's cells, which are scaled to its own minimum unless they hold layers, chains or molecules. In a limit that is rich in one of the host's elements, the monolayer sets the other's, and no further compound is considered. A method in which the monolayer is unstable against its elements has no such limits. Heights count from the bent sheet, and nearest atoms are in Å from the defect's middle, with z along the normal. Moments are Hirshfeld's. A small v is a vacancy.", "notes": ["At the charge +2, r²SCAN+rVV10 didn't hold a further hole at the defect.", "At the charge -2, r²SCAN+rVV10 didn't hold a further electron at the defect."], "host_values": {"lattice_constants_Å": {"HSE06": [3.159], "r²SCAN+rVV10": [3.17], "rev-vdW-DF2": [3.173]}, "bonds_in_HSE06_Å": {"W–S": [2.4]}, "band_gap_eV": {"HSE06": 2.36, "screened hybrid": 2.93, "r²SCAN+rVV10": 1.97, "rev-vdW-DF2": 1.86, "r²SCAN+rVV10 with spin–orbit coupling": 1.71, "G₀W₀ from r²SCAN, on HSE06's structure": 2.7}, "valence_band_from_the_vacuum_eV": {"HSE06": -6.11, "screened hybrid": -6.43, "r²SCAN+rVV10": -5.95, "rev-vdW-DF2": -5.93, "r²SCAN+rVV10 with spin–orbit coupling": -5.72}, "static_screening_length_in_r²SCAN+rVV10_Å": 37.7, "formation_energy_eV_per_formula_unit": {"HSE06": -2.74, "r²SCAN+rVV10": -2.55, "rev-vdW-DF2": -2.49}}, "formation_energy_when_neutral_eV": {"from Cl₂ gas": {"HSE06": 0.8, "r²SCAN+rVV10": 0.49, "rev-vdW-DF2": 0.47}}, "energy_released_as_the_free_neutral_atom_joins_the_sheet_eV": {"HSE06": 0.51, "r²SCAN+rVV10": 0.82, "rev-vdW-DF2": 0.95}, "charge_with_the_Fermi_level_at_mid_gap": {"HSE06": "0", "screened hybrid": "0", "r²SCAN+rVV10": "0", "rev-vdW-DF2": "0 or -1"}, "charges_stable_within_the_gap": {"HSE06": [1, 0, -1], "screened hybrid": [1, 0, -1]}, "charge_transition_levels": [{"transition": "(+1/0)", "from_the_vacuum_eV": {"HSE06": -5.89, "screened hybrid": -5.95, "r²SCAN+rVV10": -5.91, "rev-vdW-DF2": -5.98, "r²SCAN+rVV10 with spin–orbit coupling": -5.91}, "above_the_valence_band_eV": {"HSE06": 0.22, "screened hybrid": 0.49, "r²SCAN+rVV10": 0.04, "rev-vdW-DF2": -0.06, "r²SCAN+rVV10 with spin–orbit coupling": -0.19}, "below_the_conduction_band_eV": {"HSE06": 2.14, "screened hybrid": 2.44, "r²SCAN+rVV10": 1.93, "rev-vdW-DF2": 1.92, "r²SCAN+rVV10 with spin–orbit coupling": 1.9}}, {"transition": "(0/-1)", "from_the_vacuum_eV": {"HSE06": -4.77, "screened hybrid": -4.82, "r²SCAN+rVV10": -4.84, "rev-vdW-DF2": -4.98, "r²SCAN+rVV10 with spin–orbit coupling": -4.84}, "above_the_valence_band_eV": {"HSE06": 1.35, "screened hybrid": 1.61, "r²SCAN+rVV10": 1.11, "rev-vdW-DF2": 0.95, "r²SCAN+rVV10 with spin–orbit coupling": 0.88}, "below_the_conduction_band_eV": {"HSE06": 1.01, "screened hybrid": 1.31, "r²SCAN+rVV10": 0.86, "rev-vdW-DF2": 0.91, "r²SCAN+rVV10 with spin–orbit coupling": 0.83}}], "agreement_of_the_methods": "HSE06, r²SCAN+rVV10 and rev-vdW-DF2 agree on the sign of the formation energy from the elements, and span 0.33 eV, or 41% of the largest. HSE06, screened hybrid, r²SCAN+rVV10 and rev-vdW-DF2 agree on its charge at mid-gap, though a level lies close to there. From the vacuum, the 4 functionals' (+1/0) levels span 0.09 eV, or 4% of HSE06's gap. From the vacuum, the 4 functionals' (0/-1) levels span 0.21 eV, or 9% of HSE06's gap.", "states": [{"charge": 1, "method": "HSE06", "net_spin_μB": 0, "structure": "One Cl lies 1.89 Å beyond the sheet's outer plane of atoms, in line with a site of S along the normal, with 1 S at 2.00 Å.", "Bader_charges_e": ["Cl -0.14"], "one_electron_levels_in_the_gap_eV": {"HSE06": ["1.47: empty, 45% on S, 28% on W, 27% on Cl"], "r²SCAN+rVV10 with spin–orbit coupling": ["0.71 (×2): empty"]}, "charge_correction_eV": 0.83, "nearest_atoms": ["Cl 0.00 0.00 3.46", "S 0.00 0.00 1.45", "S -1.59 2.76 1.58", "S 1.59 2.76 1.57", "S -3.19 0.00 1.58", "S -1.60 -2.76 1.58", "S 1.60 -2.76 1.57", "S 3.19 0.00 1.58"]}, {"charge": 0, "method": "HSE06", "net_spin_μB": 1, "structure": "One Cl lies 2.45 Å beyond the sheet's outer plane of atoms, in line with a site of S along the normal, with 1 S at 2.49 Å.", "largest_moments_μB": ["Cl 0.57", "S 0.20"], "Bader_charges_e": ["Cl -0.31"], "one_electron_levels_in_the_gap_eV": {"HSE06": ["1.30: down, empty, 49% on Cl, 32% on S, 20% on W"], "r²SCAN+rVV10 with spin–orbit coupling": ["0.67: empty"]}, "nearest_atoms": ["Cl 0.00 0.00 4.01", "S 0.00 -0.01 1.52", "S 1.58 2.73 1.56", "S -1.58 2.73 1.56", "S -3.16 -0.01 1.56", "S 3.17 -0.01 1.56", "S -1.58 -2.75 1.56", "S 1.58 -2.75 1.56"]}, {"charge": -1, "method": "HSE06", "net_spin_μB": 0, "structure": "One Cl lies 2.48 Å beyond the sheet's outer plane of atoms, in a hollow, with 3 S at 3.07 Å. No covalent bond's length joins the Cl to the sheet.", "Bader_charges_e": ["Cl -0.74"], "one_electron_levels_in_the_gap_eV": {"HSE06": ["0.62 (×2): filled, 90% on Cl, 7% on S", "0.75: filled, 70% on Cl, 17% on S, 13% on W"], "r²SCAN+rVV10 with spin–orbit coupling": ["0.45 (×2): filled", "0.55 (×2): filled", "0.58 (×2): filled"]}, "charge_correction_eV": 1.07, "nearest_atoms": ["Cl 0.00 0.00 4.05", "S 1.57 0.91 1.58", "S -1.58 0.91 1.58", "S 0.00 -1.82 1.58", "S 0.00 3.64 1.57", "S 3.15 -1.82 1.57", "S -3.16 -1.82 1.57", "W 1.57 -0.91 0.01", "W 0.00 1.81 0.01", "W -1.57 -0.91 0.01"], "next_states_found": [{"higher_by_eV": {"HSE06": 0.12}, "net_spin_μB": 0, "structure": "One Cl lies 2.62 Å beyond the sheet's outer plane of atoms, in line with a site of W along the normal, with 3 S at 3.17 (×2) and 3.19 Å and 1 W at 4.18 Å. No covalent bond's length joins the Cl to the sheet."}]}], "run_times": ["r²SCAN+rVV10 single point in our DFT code (48 atoms): 13 s on 4 vCPUs (AMD EPYC).", "r²SCAN+rVV10 rough relaxations of the search, up to eight in turn, in our DFT code, 17 runs (49 atoms): 54 to 5,617 s each on 4 vCPUs (AMD EPYC, Intel Xeon).", "relaxations with a learned potential, and not DFT (49 atoms): 6 s on one shared H100.", "relaxations with the learned potential PET-MAD, and not DFT (49 atoms): 116 s on 16 vCPUs (AMD EPYC).", "r²SCAN+rVV10 single point in our DFT code, 5 runs (108 to 109 atoms): 21 to 45 s each on 16 vCPUs (AMD EPYC).", "r²SCAN+rVV10 relaxation in our DFT code, 8 runs (109 atoms): 31 to 4,716 s each on 16 vCPUs (AMD EPYC, Intel Xeon).", "HSE06 single point in our DFT code (108 atoms): 15 s on one H200.", "HSE06 relaxation in our DFT code, 8 runs (109 atoms): 69 to 765 s each on 16 vCPUs (AMD EPYC).", "HSE06 search for a lower electronic state in our DFT code, 3 runs (109 atoms): 732 to 912 s each on 16 vCPUs (AMD EPYC, Intel Xeon).", "r²SCAN+rVV10 search for a lower electronic state in our DFT code, 3 runs (109 atoms): 91 to 144 s each on 16 vCPUs (AMD EPYC).", "screened hybrid single point in our DFT code (108 atoms): 20 s on one H200.", "screened hybrid single point with a search for a lower electronic state in our DFT code, 3 runs (109 atoms): 709 to 1,996 s each on 16 vCPUs (AMD EPYC).", "rev-vdW-DF2 single point in our DFT code (108 atoms): 19 s on 16 vCPUs (AMD EPYC).", "rev-vdW-DF2 relaxation with a search for a lower electronic state in our DFT code, 3 runs (109 atoms): 42 to 88 s each on 16 vCPUs (AMD EPYC).", "r²SCAN+rVV10 spin–orbit single point in our DFT code (108 atoms): 9 s on one H200.", "r²SCAN+rVV10 spin–orbit single point with a search for a lower electronic state in our DFT code, 3 runs (109 atoms): 122 to 193 s each on 32 vCPUs (AMD EPYC)."]}